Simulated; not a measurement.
{"formula": "Ag3PS4", "space_group": "Pmn2_1", "property": "effective masses", "method": {"name": "r²SCAN without spin–orbit coupling or phonons, as the bare bands' conductivity masses, averaged over each edge's carriers at 300 K", "program": "The DFT code and BoltzTraP2 26.3.1", "known_error": "In our tests against HSE06 with spin–orbit coupling, r²SCAN's mean masses were 8% off for the electrons of 12 semiconductors and 13% off for the holes of nine, which were mostly too light."}, "notes": ["A carrier's mass is the harmonic mean over directions.", "The distance to the next band is the least at one k-point, among the states within 0.1 eV of the edge.", "The remaining notes are on the crystal's structure and ground state.", "r²SCAN puts Cu's and Ag's filled d levels too high, so such a compound's gap is typically 0.6 to 1.1 eV too narrow, and can close."], "values": {"electron_mass_mₑ": 0.26, "electron_masses_by_direction_mₑ": {"along a": 0.23, "along b": 0.25, "along c": 0.3}, "electron_density_of_states_mass_mₑ": 0.25, "effective_density_of_conduction_states_at_300_K_per_cm3": 3.1e+18, "conduction_bottom_at": "Γ", "distance_to_the_next_conduction_band_eV": 0.86, "hole_mass_mₑ": 1.0, "hole_masses_by_direction_mₑ": {"along a": 0.59, "along b": 1.2, "along c": 3.1}, "hole_density_of_states_mass_mₑ": 1.2, "effective_density_of_valence_states_at_300_K_per_cm3": 3.2e+19, "valence_top_at": "Γ", "distance_to_the_next_valence_band_eV": 0.22}, "structure": {"cell": {"a": 7.638, "b": 6.907, "c": 6.51}, "sites": [["Ag", "2a", 0, 0.1479, 0], ["Ag", "4b", 0.2234, 0.2996, 0.4452], ["P", "2a", 0, 0.8054, 0.4688], ["S", "2a", 0, 0.0763, 0.6011], ["S", "2a", 0, 0.8084, 0.1543], ["S", "4b", 0.2202, 0.6568, 0.567]], "relaxed_in": "r²SCAN", "starting_structure": "a measured one from the Crystallography Open Database"}, "ground_state": {"method": "r²SCAN", "program": "dft", "energy_above_hull_meV_per_atom": 0, "magnetic_order": "none"}, "run_times": {"this_property": ["r²SCAN single point with band energies, 6 runs (16 atoms, 36 k-points): from 14 s (bands at 39 k-points) to 3.0 min (bands at 320 k-points) on 16 vCPUs, summing to 6.8 min.", "BoltzTraP2, band interpolation and Boltzmann transport (16 atoms, 4 bands, 418 irreducible k-points): 9 s on 4 vCPUs (AMD EPYC).", "Together these used 1.8 vCPU-hours."]}}